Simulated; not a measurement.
{"film": "amorphous Ta₃N₅", "guest": "Ni", "charge": "+2", "method": "Plane-wave PAW DFT in our DFT code, at Γ, in fixed periodic cells with one added atom of the guest. Many starts were proposed by a learned potential, and r²SCAN found every structure here, with a cutoff of 330 eV, coarse grids and a held total spin. Energies are single points at those structures, with a free spin and the program's search for lower electronic states, in r²SCAN, r²SCAN+rVV10 and PBEsol at 570 eV, and in HSE06 and DD-PBE0 at 510 eV. (The cutoffs are smooth, and the program's warnings quote their upper ends, 10% higher.) Another method may prefer another site, spin or path than r²SCAN's. DD-PBE0 is PBE0 with 1/ε∞ of exact exchange, here 0.11. A full shell with a wide gap was tested for a magnetic state only in r²SCAN. There is no spin–orbit coupling, and no thermal or zero-point term. A cell's highest filled and lowest empty Kohn–Sham levels are given where they lie at the guest, shifted for its images, which can put them outside the gap.", "cells": "The film is modelled by 5 periodic cells, with no surface, which were chosen from 8 for a low energy and a wide gap. They were quenched from the melt, with springs to keep hot anions from pairing: 3 by the learned potential NEP89, under 1 GPa, at a median of about 40 K/ps and 2 by the learned potential PET-MAD-S 1.6 at a median of about 300 K/ps. The learned potential PET-MAD-S 1.6 then annealed each briefly and kept whichever of 230 or more local disturbances lowered it, and r²SCAN+rVV10 relaxed it to zero stress. This record uses 2 of them.", "check_against_measurements": "This film and charge haven't been checked. In the method's main check, which it missed, singly charged ions' barriers in SiO₂ and As₂Se₃ were about a quarter too low. Six looser comparisons were from 56% too low to 31% too high, and four disputed or doubtful measurements were missed by factors of 2 to 9.", "known_errors": "Cells' barriers scatter by a median 21% of their mean. A missed chain leaves a barrier too high, and a missed site too low. Searched twice as hard from another seed, 11 barriers under 2.8 eV moved by a mean of 7% (37% at worst). Higher ones are usually too high: 11 moved by a mean of 12% (39% at worst), mostly downwards. The RPA, at r²SCAN's structures, differed from 113 full shells' barriers by a mean of 4%, and VASP's r²SCAN from 14 barriers by 1%. In cells four times as large, 9 barriers at charge +1 moved by a mean of 1.4%, and 3 other saddles weren't found again. Real films have rarer and deeper traps, and other defects, than a few small cells do.", "film_alone": {"atoms_in_a_cell": {"N": 70, "Ta": 42}, "density_g_per_cm3": 10.28, "r²SCAN_permittivity_at_Γ_as_a_median_of_three_cells": {"static": 42.15, "optical": 8.98}, "gap_at_Γ_eV": {"r²SCAN": 1.71, "r²SCAN+rVV10": 1.7, "PBEsol": 1.41, "HSE06": 2.33, "DD-PBE0": 2.14}}, "definitions": "A cell's barrier is the highest top on the lowest chain of hops found that takes the guest from its lowest site to a site at least 10 Å away, and counts from the lowest site. The search, in r²SCAN, pulled the guest from the low sites in many directions, ran elastic bands between some of them, converged the saddles that mattered, and relaxed to both sides of each. The other methods were run only at the first site and r²SCAN's one or two highest tops, so they can miss their own highest. It's that atom's own barrier, with no field and no other defect. The charge is the whole cell's, and the barrier has no correction for its images. The film's strain energy is that of its atoms as they stand, with the guest taken away, over the untouched film. Its lasting change compares the last site with the first, each emptied and relaxed. Two of the film's atoms count as bonded up to 0.33 Å over their covalent radii's sum, unless both are Si, Ge, B or P and they share two or more N, O or C neighbours. A bond is listed as broken or made only if their distance also changes by over 0.5 Å, and a metal's contacts with metals, Si or Ge aren't listed.", "this_charge's_mean_energy_over_the_stablest_at_mid-gap_eV": {"r²SCAN": 0.0, "HSE06": 0.0}, "mean_barrier_eV": {"r²SCAN": 2.36, "r²SCAN+rVV10": 2.35, "PBEsol": 1.65, "HSE06": 2.63, "DD-PBE0": 2.24}, "methods_spread_percent_of_r²SCAN's": 42, "methods_agree_on_the_cells'_order": false, "rates": {"about": "log₁₀ of the rate a second of such a move, from each method's mean barrier, with an assumed prefactor of 10¹³ a second, no field, and the film and the charge unchanged. An error of 0.2 eV is 1.5 powers of ten at 400 °C.", "100 °C": {"r²SCAN": -18.9, "r²SCAN+rVV10": -18.7, "PBEsol": -9.3, "HSE06": -22.5, "DD-PBE0": -17.3, "r²SCAN's_slowest_and_fastest_cells": [-20.7, -17.1]}, "400 °C": {"r²SCAN": -4.7, "r²SCAN+rVV10": -4.6, "PBEsol": 0.6, "HSE06": -6.7, "DD-PBE0": -3.8, "r²SCAN's_slowest_and_fastest_cells": [-5.7, -3.7]}}, "by_cell": {"cell 1": {"search": "165 pulls and 13 bands met 58 sites and 5 converged saddles, in 5,381 force calls, of which the last 3,802 gained little or nothing.", "barrier_eV": {"r²SCAN": 2.5, "r²SCAN+rVV10": 2.52, "PBEsol": 1.47, "HSE06": 2.79, "DD-PBE0": 2.39}, "r²SCAN": {"lowest_site": {"film's_bonds_changed": "none", "neighbours_Å": "N 2.08, N 2.12, N 2.15, N 2.17", "guest's_Bader_charge_e": 1.1, "cell's_moment_μB": 2.0, "guest's_Hirshfeld_moment_μB": 1.56, "lowest_empty_level": {"over_the_film's_valence_edge_eV": 0.96, "share_on_the_guest": 0.7}, "film's_strain_energy_eV": 1.41, "atoms_within_3.6_Å_of_the_guest_xyz": "N -1.14 1.67 -0.47; N -1.92 -0.84 -0.29; N -0.04 -1.04 1.88; N 1.99 0.59 -0.62; Ta -2.67 0.83 0.49; N -0.64 -2.99 -0.21; Ta 0.67 -2.83 1.43; N -2.08 0.99 2.32; Ta -1.92 -1.83 -2.09; N 2.11 -2.62 -0.30; Ta 3.17 -1.04 -0.63; N -0.05 -2.07 -2.73; N 1.62 2.85 1.29; Ta -0.73 3.04 -1.67"}, "highest_top": {"distance_from_the_lowest_site_Å": 4.1, "film's_bonds_changed_since_then": {"made": {"Ta–N": 1}}, "neighbours_Å": "N 1.84, N 1.88, N 2.05, Ta 2.53", "guest's_Bader_charge_e": 0.83, "cell's_moment_μB": 2.0, "guest's_Hirshfeld_moment_μB": 1.14, "lowest_empty_level": {"over_the_film's_valence_edge_eV": 0.34, "share_on_the_guest": 0.46}, "film's_strain_energy_eV": 1.68, "atoms_within_3.6_Å_of_the_guest_xyz": "N -0.72 -0.79 1.49; N 1.20 0.72 -1.24; N -1.52 1.27 -0.51; Ta -1.41 1.24 1.70; Ta -0.49 1.10 -2.31; Ta 2.47 -0.80 -0.62; N 1.10 -2.29 -0.85; N 0.25 2.21 1.78; Ta 0.42 -2.55 1.23; N 2.41 -0.93 1.26; N -1.12 -0.85 -2.55; Ta -0.18 -2.58 -2.47"}, "hops": [{"top_eV": 2.5, "neighbours_at_the_top_Å": "N 1.84, N 1.88, N 2.05, Ta 2.53", "next_site_eV": 0.31, "neighbours_there_Å": "N 1.95, N 2.06, N 2.07, N 2.12, N 2.25, Ta 2.56", "guest_moves_Å": 6.9, "film's_largest_move_Å": 0.4, "lesser_sites_passed": 4}, {"top_eV": 1.34, "neighbours_at_the_top_Å": "N 1.86, N 1.96, N 2.10, N 2.28, Ta 2.54", "next_site_eV": 0.88, "neighbours_there_Å": "N 2.04, N 2.10, N 2.16, N 2.17, N 2.21", "guest_moves_Å": 3.8, "film's_largest_move_Å": 0.5, "lesser_sites_passed": 2}, {"top_eV": 1.62, "neighbours_at_the_top_Å": "N 2.04, N 2.05, N 2.08, N 2.20", "next_site_eV": 1.0, "neighbours_there_Å": "N 1.98, N 2.04, N 2.05, N 2.10, N 2.19", "guest_moves_Å": 1.4, "film's_largest_move_Å": 0.9}], "film's_bonds_changed_at_the_end": {"broken": {"Ta–N": 2}, "made": {"Ta–N": 2}}, "lasting_change_in_the_film_eV": 0.0}}, "cell 2": {"search": "12 paths that a learned potential proposed, 220 pulls and 20 bands met 122 sites and 34 converged saddles, in 11,131 force calls, of which the last 3,981 gained little or nothing.", "barrier_eV": {"r²SCAN": 2.23, "r²SCAN+rVV10": 2.17, "PBEsol": 1.82, "HSE06": 2.48, "DD-PBE0": 2.09}, "r²SCAN": {"lowest_site": {"film's_bonds_changed": {"broken": {"Ta–N": 1}}, "neighbours_Å": "N 1.84, N 1.87, N 1.94, N 1.95", "guest's_Bader_charge_e": 0.89, "cell's_moment_μB": 0, "highest_filled_level": {"over_the_film's_valence_edge_eV": 0.28, "share_on_the_guest": 0.48}, "film's_strain_energy_eV": 1.98, "atoms_within_3.6_Å_of_the_guest_xyz": "N 1.74 -0.53 0.26; N -0.58 -1.70 0.50; N -1.64 0.32 -0.97; N 0.82 1.69 -0.56; Ta -1.04 2.21 -1.46; Ta 2.64 0.85 -0.80; Ta -2.63 -1.37 0.22; Ta -1.15 -0.78 -2.68; N 0.42 0.44 -3.03; N 0.51 1.45 2.73; Ta 2.02 -2.30 0.92; N 0.98 -1.68 2.73; Ta -0.73 -2.76 2.13"}, "highest_top": {"distance_from_the_lowest_site_Å": 3.7, "film's_bonds_changed_since_then": {"broken": {"Ta–N": 2}, "made": {"Ta–N": 7}}, "neighbours_Å": "N 1.82, N 1.85, N 1.88", "guest's_Bader_charge_e": 0.68, "cell's_moment_μB": 0, "lowest_empty_level": {"over_the_film's_valence_edge_eV": 0.99, "share_on_the_guest": 0.37}, "film's_strain_energy_eV": 2.57, "atoms_within_3.6_Å_of_the_guest_xyz": "N -0.23 -0.18 1.79; N 0.33 1.31 -1.27; N 0.38 -1.84 -0.09; Ta 1.46 -1.25 1.75; Ta 2.30 0.61 -1.23; N 2.69 -0.11 0.66; N -0.08 2.45 1.35; Ta -1.37 2.47 0.02; N -2.14 -1.76 0.82; Ta -1.56 -2.16 -1.15; N -1.04 -0.91 -2.56; N -2.77 1.24 0.83; N 1.93 -0.99 -2.30; Ta -2.35 -0.23 2.11; Ta -0.68 1.01 -2.97; Ta 0.34 1.68 3.04; Ta 2.13 -2.67 -1.03"}, "hops": [{"top_eV": 2.06, "neighbours_at_the_top_Å": "N 1.86, N 1.93, N 2.00, N 2.27", "next_site_eV": 0.76, "neighbours_there_Å": "N 1.90, N 1.92, N 1.93, N 1.93", "guest_moves_Å": 3.4, "film's_largest_move_Å": 0.8, "lesser_sites_passed": 3}, {"top_eV": 2.23, "neighbours_at_the_top_Å": "N 1.82, N 1.85, N 1.88", "next_site_eV": 1.51, "neighbours_there_Å": "N 1.82, N 1.88, N 1.95, N 2.03", "guest_moves_Å": 0.9, "film's_largest_move_Å": 1.2}, {"top_eV": 2.08, "neighbours_at_the_top_Å": "N 1.89, N 1.95, N 2.02, N 2.11, N 2.38", "next_site_eV": 0.68, "neighbours_there_Å": "N 1.88, N 1.90, N 1.91, N 2.06", "guest_moves_Å": 3.1, "film's_largest_move_Å": 1.0}, {"top_eV": 1.62, "neighbours_at_the_top_Å": "N 1.82, N 1.88", "next_site_eV": 1.62, "neighbours_there_Å": "N 1.84, N 1.89, N 1.91, N 2.06", "guest_moves_Å": 3.0, "film's_largest_move_Å": 0.8, "lesser_sites_passed": 2}, {"top_eV": 1.54, "neighbours_at_the_top_Å": "N 1.81, N 1.86, N 1.90", "next_site_eV": 0.91, "neighbours_there_Å": "N 1.82, N 1.91, N 1.94, N 2.11", "guest_moves_Å": 1.1, "film's_largest_move_Å": 0.7}, {"top_eV": 1.76, "neighbours_at_the_top_Å": "N 1.86, N 1.88, N 1.94, Ta 2.50", "next_site_eV": 0.35, "neighbours_there_Å": "N 1.84, N 1.86, N 1.90, N 1.95", "guest_moves_Å": 2.3, "film's_largest_move_Å": 1.5, "lesser_sites_passed": 3}], "film's_bonds_changed_at_the_end": {"broken": {"Ta–N": 5}, "made": {"Ta–N": 7}}, "lasting_change_in_the_film_eV": 0.34}}}, "doubts": ["Some of these results are doubtful; see the notes after them."], "notes_on_the_results": {"doubts": ["At the lowest site in cell 1, the state in PBEsol has a moment of about 0 μB, but the structure was found with 2.", "At the highest top in cell 1, in PBEsol, much of the spin lies in the film, away from the guest.", "In cell 1 a clearly lower chain goes 9.5 Å, so the barrier depends much on the distance that is asked.", "At the highest top in cell 2, the program questions the state or energy in DD-PBE0 (started_without_orbitals)."]}, "run_times": ["further relaxations at one charge, in r²SCAN at the searches' cutoff, in our DFT code, 2 runs (113 atoms): 114 to 220 s each on one H100.", "a stretch of the search for hops, in r²SCAN at the searches' cutoff, in our DFT code, 3 runs (113 atoms): 545 to 1,560 s each on one H100.", "bands that could complete a lower chain, in r²SCAN at the searches' cutoff, in our DFT code, 2 runs (113 atoms): 46 to 71 s each on one H100.", "single points in r²SCAN, with the search for lower states, in our DFT code, 6 runs (112 to 113 atoms): 140 to 3,009 s each on 8 vCPUs (AMD EPYC 9755).", "single points in r²SCAN, then r²SCAN+rVV10, then PBEsol, with the search for lower states, in our DFT code, 5 runs (113 atoms): 597 to 1,558 s each on 8 vCPUs (AMD EPYC 9755).", "single points in HSE06, then DD-PBE0, with the search for lower states, in our DFT code, 5 runs (113 atoms): 48 to 85 s each on one H100.", "relaxations of the film with the guest taken out, in r²SCAN at the searches' cutoff, in our DFT code, 2 runs (112 atoms): 249 to 324 s each on 4 vCPUs (AMD EPYC 9755).", "searches for saddles and their ends with a learned potential, and not DFT, 2 runs (113 atoms): 361 to 448 s each on one shared H100.", "saddles from proposed paths, in r²SCAN at the searches' cutoff, in our DFT code (113 atoms): 343 s on one H100."]}